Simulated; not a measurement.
{"formula": "Ba2VSe3F2", "space_group": "Pnma", "property": "refractive index and optical absorption", "method": {"name": "r²SCAN by independent particles, moved to HSE06's gap, without excitons, local fields, phonons or spin–orbit coupling", "program": "dft", "known_error": "We have no test on magnets, and in our tests on 54 other crystals with direct gaps over 1.2 eV, it missed the refractive index measured below the gap by 3% on average."}, "notes": ["HSE06 can hold up moments and open a false gap in a compound that is really a metal, as many with one d electron or a mixed valence are.", "The onsets share the error of HSE06's gap. In our tests on 44 magnetic insulators of 3d metals, HSE06 missed the measured gap, mostly an edge of absorption, by 0.7 eV on average, and was usually too wide.", "Coordinates of k are in the reciprocal axes of the conventional cell.", "The remaining notes are on the crystal's structure and ground state.", "r²SCAN can choose the wrong magnetic order, or give one to a crystal that really has none."], "caution": "Some of these results are doubtful; see the notes after them.", "structure": {"cell": {"a": 6.339, "b": 19.256, "c": 6.505}, "sites": [["Ba", "8d", 0.2485, 0.0739, 0.0051], ["V", "4c", 0.3448, 0.25, 0.4016], ["Se", "4c", 0.2249, 0.25, 0.054], ["Se", "8d", 0.249, 0.1416, 0.5182], ["F", "8d", -0.0001, 0.0005, 0.7486]], "relaxed_in": "r²SCAN", "starting_structure": "a guess, made by putting other elements into another crystal's structure, and relaxing or resizing it with learned potentials"}, "values": {"refractive_index_at_long_wavelengths": 2.26, "electronic_permittivity": 5.11, "refractive_index_at_589_nm": 2.49, "refractive_index_at_589_nm_by_polarisation": {"along a": 2.54, "along b": 2.53, "along c": 2.39}, "birefringence_at_long_wavelengths": 0.142, "birefringence_at_589_nm": 0.145, "abbe_number": null, "onset_of_direct_absorption_at_1_per_μm_eV": 2.05, "onset_above_band_gap_eV": 0.05, "onset_of_direct_absorption_at_10_per_μm_eV": 2.77, "direct_absorption_at_589_nm_per_μm": 1.6, "efficiency_of_an_ideal_solar_cell_0.5_μm_thick_by_direct_absorption_percent": 13.3}, "ground_state": {"method": "r²SCAN", "program": "dft", "energy_above_hull_meV_per_atom": 0, "magnetic_order": "ferromagnetic", "kind_of_order_is_decided_in_this_method": false}, "notes_on_the_results": {"notes": ["Every transition is moved up by 1.33 eV, which makes the least direct gap 2.03 eV, as in HSE06. The band gap in HSE06 is 2.00 eV, and without phonons nothing is absorbed between the two.", "The transition across r²SCAN's least direct gap, at a point near k = (0.33, 0, 0.33), is forbidden or nearly so: its Kane energy 2|p|²/m is under 0.01 eV. The first transition at that point whose mean Kane energy is 1 eV or more lies 1.53 eV higher.", "Some polarisation reaches 1 per μm at 2.03 eV, but from 2.40 to 2.64 eV none does, and only at 2.81 eV do they all. By axis, it is first reached at 2.72 eV along a, 2.03 eV along b and 2.64 eV along c. In between, the strongest absorption falls back to 0.56 per μm, at 2.64 eV.", "Up to 9 eV, the mean ε₂, smoothed by 0.1 eV, has 5 peaks, of which the lowest in energy and the most prominent are 4.3 at 2.9 eV, 4.5 at 3.8 eV, 5.0 at 4.7 eV and 4.8 at 7.8 eV.", "Light of 589 nm lies above the direct gap, so the index there is the real part of a complex one, which we haven't tested and which can change fast with the wavelength. The mean index rises by 0.2836 from 656 to 486 nm, for an Abbe number of 5.2, which doesn't count, since the crystal absorbs at or near those wavelengths.", "Sunlight (AM1.5G) offers 14.5 mA/cm² above the band gap of 2.00 eV, of which a film 500 nm thick on a mirror, with no reflection at its front, absorbs 8.5. With only the radiative loss of a perfect absorber with that gap, a film's efficiency would be 13.3%. That is as uncertain as the absorption near the edge.", "The shift exceeds the gap that it corrects, so the strength of the absorption near the edge is uncertain. Where that absorption is strong, the index is uncertain too, even at long wavelengths. In a magnet one shift for all transitions is crude, and those within an ion's own shell, which colour many such crystals, are missing.", "A weaker band lies below the main absorption, and the onset at 1 per μm may be either's.", "The remaining notes are on the crystal's structure and ground state.", "The magnetic order is undecided, since the lowest states are too close to rank with confidence.", "Without a U, the gap in r²SCAN of a compound with moments on an open d shell can be several times too narrow."]}, "run_times": {"this_property": ["HSE06 single point with band energies (32 atoms, 12 k-points, bands at 9 k-points, spin-polarised): 1.9 min on 32 vCPUs (AMD EPYC).", "r²SCAN single point with independent-particle optics (32 atoms, 50 k-points, 396 bands, k·p interpolation between the k-points, spin-polarised): 3.0 min on 16 vCPUs (AMD EPYC).", "r²SCAN single point with independent-particle optics (32 atoms, 50 k-points, 1 k-point for the optics, 107 empty bands, spin-polarised): 2.1 min on 16 vCPUs (AMD EPYC).", "Together these used 2.4 vCPU-hours."]}}